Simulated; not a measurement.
{"formula": "Ag2Au3Ga2", "space_group": "C2/m", "property": "Bader charges", "method": {"name": "r²SCAN, with Bader's analysis of the density", "program": "our DFT code", "known_error": "In our tests on over 100 crystals, our DFT code's and VASP's mean charges of an element differed by 0.01 e in the median, and by about 0.3 e at most, in perchlorates, where our DFT code's match a calculation with all the electrons."}, "notes": ["Sites are numbered by element in the order of the structure's list, and are given only where an element's atoms differ by 0.05 e or more.", "A Bader charge is not an oxidation state: in a salt it's usually smaller, and in an alloy it also counts how the atoms share the space.", "Our own script averages the atoms' charges, and gives any maximum of the density on a bond between two like atoms of a non-metal or metalloid to those atoms.", "Electrons between the atoms, as in an electride, count as an atom's unless the density has a maximum there.", "The values leave out spin–orbit coupling."], "values": {"mean_charges_e": {"Ag": 0.13, "Au": -0.45, "Ga": 0.54}, "charges_of_unlike_sites_e": {"Au1": -0.53, "Au2": -0.4}, "mean_basin_volumes_Å3": {"Ag": 17.4, "Au": 20.0, "Ga": 14.1}}, "structure": {"cell": {"a": 9.81, "b": 3.957, "c": 6.635, "beta": 107.07}, "sites": [["Ag", "4i", 0.3958, 0, 0.2568], ["Au", "2a", 0, 0, 0], ["Au", "4i", 0.1314, 0, 0.4413], ["Ga", "4i", 0.3219, 0, 0.8145]], "relaxed_in": "r²SCAN", "starting_structure": "a calculated one from the Alexandria database"}, "ground_state": {"method": "r²SCAN", "program": "our DFT code", "energy_above_hull_meV_per_atom": 81, "magnetic_order": "none"}, "run_times": {"this_property": ["Our DFT code, r²SCAN single point with Bader charges (7 atoms, 784 k-points): 20 s on 16 vCPUs (Intel Xeon)."]}}